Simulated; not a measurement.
{"series": "AlBrI* → AlBr* + I*, on the clean faces of conductors", "what_changes": "the face", "about": "These values are gathered from the members' own records, and the series may have further members that aren't given here. A pair of members is compared in the methods that have both. The methods disagree on it if two put it in opposite orders, each by more than any stated margin, and it's otherwise too close to tell if one is within that margin. Signs are counted likewise. A percentage is null where the mean size is within the margin. Agreement between methods doesn't show that they're right.", "quantities": [{"quantity": "the reaction's energy, in eV", "methods_and_checks": ["Plane-wave PAW DFT. rev-vdW-DF2 made the structures and vibrations, from starts that learned potentials proposed, and r²SCAN+rVV10, optB88-vdW and RPBE are single points on those structures. optB88-vdW is close kin to rev-vdW-DF2, so their agreement shows little, and RPBE has no dispersion, so it binds large fragments too weakly. A star marks what is adsorbed. Each fragment is alone in its cell on a clean face, where a film that grows is crowded and rough. Energies are electronic, with no zero-point energy unless they say so. Against 9 binding energies of H, O and small molecules on Ru, Rh and Ir, derived from measurements, the mean absolute error was 0.33 eV (29% of the mean size) in rev-vdW-DF2, 0.49 (43%) in r²SCAN+rVV10, 0.33 (29%) in optB88-vdW and 0.29 (25%) in RPBE. In rev-vdW-DF2, all of them were too strong. RPBE's error is mostly that of NH₃ and two alkanes, which it binds too weakly or not at all. In rev-vdW-DF2, 7 differences between them of over 0.2 eV (0.61 on average) were 25% off, and 100% had the right sign. So rev-vdW-DF2 missed our pass mark (0.2 eV and 25%, with differences under 50% off and 85% right in sign). Trends between faces are barely tested. No measured case had a halogen, a precursor or a large ligand, or was on Mo or a compound. In all 26 whole reactions that were checked against tabulated enthalpies (of metal halides, carbonyls and RuO₄), all four methods put the way from the gaseous precursor to the film too far uphill, by a mean 1.6 to 1.9 eV a molecule (47% to 57% of the mean size). Their spread doesn't show this error, and how it's shared among the steps is unknown."], "members": [{"member": "Al₃Sc(111)", "rev-vdW-DF2": -0.22, "r²SCAN+rVV10": -0.31, "optB88-vdW": -0.19, "RPBE": -0.25}, {"member": "Al₃Ta(110)", "note": "AlBr* moves an atom of the slab by 0.83 Å, so it doesn't simply lie on the face as that was cut.", "rev-vdW-DF2": 0.41, "r²SCAN+rVV10": 0.55, "optB88-vdW": 0.37, "RPBE": 0.4}, {"member": "Al₃Ti(110)", "rev-vdW-DF2": 0.28, "r²SCAN+rVV10": 0.27, "optB88-vdW": 0.27, "RPBE": 0.18}, {"member": "D0₂₃-ZrAl₃(110)", "rev-vdW-DF2": 0.06, "r²SCAN+rVV10": -0.02, "optB88-vdW": 0.06, "RPBE": -0.04}, {"member": "γ-TiAl(110)", "rev-vdW-DF2": 0.18, "r²SCAN+rVV10": 0.19, "optB88-vdW": 0.17, "RPBE": 0.13}], "agreement": {"margin": 0.05, "all methods but RPBE": {"on_each_member's_sign": {"agree": 4, "disagree": 0, "too_close_to_tell": 1}, "on_each_pair's_order": {"agree": 10, "disagree": 0}}, "all methods": {"on_each_member's_sign": {"agree": 4, "disagree": 0, "too_close_to_tell": 1}, "on_each_pair's_order": {"agree": 9, "disagree": 0, "too_close_to_tell": 1}}, "r²SCAN+rVV10 against rev-vdW-DF2": {"on_each_member's_sign": {"agree": 4, "disagree": 0, "too_close_to_tell": 1}, "on_each_pair's_order": {"agree": 10, "disagree": 0}, "mean_difference": -0.006, "mean_absolute_difference_as_percent_of_the_mean_size": 28.7, "mean_absolute_difference_in_changes_between_members_as_percent_of_their_mean_size": 37.2}, "optB88-vdW against rev-vdW-DF2": {"on_each_member's_sign": {"agree": 5, "disagree": 0}, "on_each_pair's_order": {"agree": 10, "disagree": 0}, "mean_difference": -0.006, "mean_absolute_difference_as_percent_of_the_mean_size": 7.8, "mean_absolute_difference_in_changes_between_members_as_percent_of_their_mean_size": 10.1}, "RPBE against rev-vdW-DF2": {"on_each_member's_sign": {"agree": 4, "disagree": 0, "too_close_to_tell": 1}, "on_each_pair's_order": {"agree": 9, "disagree": 0, "too_close_to_tell": 1}, "mean_difference": -0.058, "mean_absolute_difference_as_percent_of_the_mean_size": 25.2, "mean_absolute_difference_in_changes_between_members_as_percent_of_their_mean_size": 16.9}}}, {"quantity": "the barrier, as the rise from the reactants to the highest of them, the top and the products, in eV", "methods_and_checks": ["Plane-wave PAW DFT. rev-vdW-DF2 made the structures and vibrations, from starts that learned potentials proposed, and r²SCAN+rVV10, optB88-vdW and RPBE are single points on those structures. optB88-vdW is close kin to rev-vdW-DF2, so their agreement shows little, and RPBE has no dispersion, so it binds large fragments too weakly. A star marks what is adsorbed. Each fragment is alone in its cell on a clean face, where a film that grows is crowded and rough. Energies are electronic, with no zero-point energy unless they say so. Against 15 barriers of small molecules on Ru, Rh, Ir and NiAl, derived from measurements (three are those of functionals that match molecular beams, one of them RPBE), the mean absolute error was 0.41 eV (46% of the mean size) in rev-vdW-DF2, 0.50 (55%) in r²SCAN+rVV10, 0.35 (39%) in optB88-vdW and 0.16 (18%) in RPBE. On average rev-vdW-DF2 put the 7 from the gas 0.56 eV (77%) too low, the 5 splittings on the surface 0.29 eV (31%) too low and the 3 recombinations 0.28 eV (22%) too high. In rev-vdW-DF2, 29 differences between them of over 0.2 eV (0.87 on average) were 58% off, and 86% had the right sign. So rev-vdW-DF2 missed our pass mark (0.2 eV and 25%, with differences under 50% off and 85% right in sign). RPBE met it. Trends between faces are barely tested. No measured case had a halogen, a precursor or a large ligand, or was on Mo or a silicide. In all 26 whole reactions that were checked against tabulated enthalpies (of metal halides, carbonyls and RuO₄), all four methods put the way from the gaseous precursor to the film too far uphill, by a mean 1.6 to 1.9 eV a molecule (47% to 57% of the mean size). Their spread doesn't show this error, and how it's shared among the steps is unknown."], "members": [{"member": "Al₃Sc(111)", "rev-vdW-DF2": 0.05, "r²SCAN+rVV10": 0.05, "optB88-vdW": 0.07, "RPBE": 0.06}, {"member": "Al₃Ta(110)", "note": "AlBr* moves an atom of the slab by 0.83 Å, so it doesn't simply lie on the face as that was cut.", "rev-vdW-DF2": 0.59, "r²SCAN+rVV10": 0.66, "optB88-vdW": 0.55, "RPBE": 0.5}, {"member": "Al₃Ti(110)", "rev-vdW-DF2": 0.28, "r²SCAN+rVV10": 0.27, "optB88-vdW": 0.27, "RPBE": 0.21}, {"member": "D0₂₃-ZrAl₃(110)", "rev-vdW-DF2": 0.15, "r²SCAN+rVV10": 0.15, "optB88-vdW": 0.15, "RPBE": 0.13}, {"member": "γ-TiAl(110)", "rev-vdW-DF2": 0.22, "r²SCAN+rVV10": 0.25, "optB88-vdW": 0.22, "RPBE": 0.24}], "agreement": {"margin": 0.05, "all methods but RPBE": {"on_each_member's_sign": {"agree": 4, "disagree": 0, "too_close_to_tell": 1}, "on_each_pair's_order": {"agree": 9, "disagree": 0, "too_close_to_tell": 1}}, "all methods": {"on_each_member's_sign": {"agree": 4, "disagree": 0, "too_close_to_tell": 1}, "on_each_pair's_order": {"agree": 9, "disagree": 0, "too_close_to_tell": 1}}, "r²SCAN+rVV10 against rev-vdW-DF2": {"on_each_member's_sign": {"agree": 4, "disagree": 0, "too_close_to_tell": 1}, "on_each_pair's_order": {"agree": 9, "disagree": 0, "too_close_to_tell": 1}, "mean_difference": 0.018, "mean_absolute_difference_as_percent_of_the_mean_size": 8.5, "mean_absolute_difference_in_changes_between_members_as_percent_of_their_mean_size": 15.7}, "optB88-vdW against rev-vdW-DF2": {"on_each_member's_sign": {"agree": 4, "disagree": 0, "too_close_to_tell": 1}, "on_each_pair's_order": {"agree": 9, "disagree": 0, "too_close_to_tell": 1}, "mean_difference": -0.006, "mean_absolute_difference_as_percent_of_the_mean_size": 5.4, "mean_absolute_difference_in_changes_between_members_as_percent_of_their_mean_size": 10.7}, "RPBE against rev-vdW-DF2": {"on_each_member's_sign": {"agree": 4, "disagree": 0, "too_close_to_tell": 1}, "on_each_pair's_order": {"agree": 9, "disagree": 0, "too_close_to_tell": 1}, "mean_difference": -0.03, "mean_absolute_difference_as_percent_of_the_mean_size": 16.3, "mean_absolute_difference_in_changes_between_members_as_percent_of_their_mean_size": 24.8}}}]}